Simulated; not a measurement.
{"formula": "CeFeCl6", "space_group": "C2/m", "property": "Bader charges", "method": {"name": "r²SCAN+U+rVV10 (U = 2.5 eV on Fe), with Bader's analysis of the density", "program": "our DFT code", "known_error": "In our tests on over 100 crystals, our DFT code's and VASP's mean charges of an element differed by 0.01 e in the median, and by about 0.3 e at most, in perchlorates, where our DFT code's match a calculation with all the electrons."}, "notes": ["A Bader charge is not an oxidation state: in a salt it's usually smaller, and in an alloy it also counts how the atoms share the space.", "Our own script averages the atoms' charges, and gives any maximum of the density on a bond between two like atoms of a non-metal or metalloid to those atoms.", "The remaining notes are on the crystal's structure and ground state.", "In our tests on five chlorides and bromides, the gap in r²SCAN with a U was up to 1.5 eV too narrow.", "r²SCAN+U+rVV10 can choose the wrong magnetic order, or give one to a crystal that really has none."], "values": {"mean_charges_e": {"Ce": 2.21, "Fe": 1.4, "Cl": -0.6}, "mean_basin_volumes_Å3": {"Ce": 17.7, "Fe": 10.7, "Cl": 29.7}}, "structure": {"cell": {"a": 6.3, "b": 10.965, "c": 6.291, "beta": 107.92}, "sites": [["Ce", "2a", 0, 0, 0], ["Fe", "2d", 0, 0.5, 0.5], ["Cl", "4i", 0.255, 0, 0.7381], ["Cl", "8j", 0.233, 0.3391, 0.7393]], "relaxed_in": "r²SCAN+U+rVV10 (U = 2.5 eV on Fe)", "starting_structure": "a calculated one from the Alexandria database"}, "ground_state": {"method": "r²SCAN+U+rVV10", "program": "our DFT code", "energy_above_hull_meV_per_atom": 75, "magnetic_order": "antiferromagnetic"}, "run_times": {"this_property": ["Our DFT code, r²SCAN+U+rVV10 single point with Bader charges (16 atoms, 96 k-points, spin-polarised): 3.2 min on 16 vCPUs (Intel Xeon)."]}}